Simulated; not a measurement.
{"material": "amorphous SiO₂/largely crystalline HfO₂ with an oxide layer of 75% Lu and 25% Ho", "family": "dipole layers between amorphous silica and largely crystalline hafnia", "design": {"dopant": "Ho", "codopant": "Lu", "share": 75}, "added_cations_1e14_per_cm2": {"Ho": 1.81, "Lu": 5.44}, "method": "Learned potentials made this structure. NEP89 quenched the two films, and PET-MAD relaxed them, and then, with every mass set to 25 u, melted the middle of the stack at 5000 K, held it at 3200 K for 4.5 ps, cooled it to 1400 K in 9 ps and then to 100 K, and relaxed it. r²SCAN in our DFT code at 500 eV (PAW, Γ point, dipole correction) then relaxed it for up to 12 steps, towards 0.12 eV/Å. Atoms tagged 0 stayed where the potentials put them, and those tagged 2 moved as one body. The undoped stacks' and crystalline oxides' values were calculated beforehand in our DFT code, with the same PAW files. A threshold shift is the vacuum step of a blank, which is the same stack with a layer of HfO₂, less this stack's. The learned potential is poor for open 4f shells, so it melted Y in place of Ho, and only the DFT relaxation tells the two apart. There Ho is trivalent, with its 4f electrons held in the core, so their levels are left out of the gap.", "check_against_measurements": "This method missed its check: for six elements, differences between mean shifts were 0.32 V off, where 0.25 was allowed and predicting no change gives 0.44. That supports a large change's direction, and not its size. The other quantities are unchecked. No measured shift was compared for Ho. No measured shift was compared for Lu.", "limits": "There is no silicon channel, gate metal or fixed charge, and the layer was put at the interface by hand. The potentials have no explicit long-range electrostatics. PET-MAD's energies favour large dipoles more than r²SCAN's do, so it probably exaggerates differences between layers. The slab's free faces can set its gap. The melt's height is fixed by an assumed volume for each oxide, which the added thickness mostly repeats.", "note": "This is one small glass. Its step scatters from glass to glass by 0.6 to 1.2 V, depending on the layer, so only the mean of many is a prediction. A state's shares are as our DFT code divides it among the atoms, and another division would give other shares.", "caution": "Some of these results are doubtful; see the notes after them.", "zero_of_the_shifts": "The blank only adds HfO₂ to HfO₂, which should shift nothing, yet its vacuum step lies 0.26 ± 0.05 V from that of the stack with no layer, for an unknown cause. So the zero of these shifts is unsure by about that much, and those from the blank were mostly more negative than the measured ones. This layer's mean shift is negative from the blank and positive from the stack with no layer, so the calculation doesn't show which way it moves a threshold.", "threshold_shift_of_all_cells_V": {"mean": -0.136, "standard_error": 0.077, "cells": 128, "mean_from_the_stack_with_no_layer": 0.129}, "r2SCAN": {"vacuum_step_hafnia_less_silica_eV": -1.402, "slab_gap_eV": 4.303, "highest_filled_state_shares": {"Si": 0.02, "O": 0.92, "Hf": 0.02, "Lu": 0.04, "Ho": 0.01}, "lowest_empty_state_shares": {"Si": 0.0, "O": 0.4, "Hf": 0.59, "Lu": 0.0, "Ho": 0.0}, "threshold_shift_V": -0.68, "largest_force_left_eV_per_angstrom": 0.073, "dopants": {"Ho": {"effective_coordination_number": 4.95, "oxygen_bond_angstrom": 2.227, "share_of_its_oxygens_on_Si": 0.55, "share_of_its_oxygens_on_Hf": 0.27}, "Lu": {"effective_coordination_number": 5.34, "oxygen_bond_angstrom": 2.217, "share_of_its_oxygens_on_Si": 0.33, "share_of_its_oxygens_on_Hf": 0.63}}, "Si_O_Si_bridges": 43, "oxygens_on_one_Si": 10, "O_O_bonds": 0}, "structure_from_the_learned_potentials": {"cell_angstrom": [10.5, 10.5, 29.0], "elements": "Si Si Si O O Si O Si O O O O O Si O Si O Si O O O Si O O Si O O O O O Si Si Si O Si Si O Si O O O O Si O Si O O O O O Si Si O O O Si Si O O O Si O O Si O O O O O O O O Hf O O O Hf O O O O O O O O O O O Hf Hf O O O O Hf O Hf Hf Hf Hf Hf O O O O Hf O Hf O Hf Hf O O O O Hf O O Hf O Hf Hf Hf O O Hf Hf O Hf Hf O O O O Hf O O O O O O O O O O Lu Lu Lu O O O Ho O O Ho O O O O O O Lu Lu Lu", "tags": "10000010011110101010001000001111110011000001101000111111111011110110100012221221221222211111122111212121121212221121112221122111221221211122122111111111111111111111", "positions_angstrom": [[7.659, 4.539, 13.214], [4.351, 6.326, 8.838], [2.448, 8.462, 7.99], [2.838, 4.144, 6.15], [7.627, 9.33, 5.292], [5.653, 1.527, 7.739], [5.073, 0.855, 9.066], [7.677, 0.293, 5.986], [6.146, 0.677, 6.42], [2.563, 6.677, 12.551], [6.244, 8.751, 14.02], [3.994, 6.34, 10.392], [6.989, 5.67, 14.308], [7.079, 5.138, 6.092], [8.135, 10.377, 11.864], [1.261, 4.443, 6.399], [1.819, 4.928, 10.528], [0.442, 7.311, 6.34], [2.727, 0.542, 10.374], [1.574, 8.473, 6.606], [0.241, 3.421, 5.598], [9.214, 2.897, 5.914], [10.118, 9.869, 17.853], [8.537, 1.519, 5.255], [8.112, 7.9, 5.922], [5.745, 7.101, 8.68], [7.882, 7.853, 7.543], [10.353, 6.924, 7.791], [9.769, 4.358, 10.083], [0.202, 0.303, 11.342], [10.429, 7.819, 9.273], [9.255, 10.388, 10.681], [9.163, 5.696, 10.755], [10.304, 6.823, 10.555], [7.291, 6.694, 8.532], [4.309, 4.074, 6.828], [4.822, 9.556, 10.873], [5.511, 5.205, 15.045], [3.362, 9.729, 8.338], [4.557, 2.524, 7.14], [8.149, 4.062, 5.53], [8.451, 0.153, 7.404], [8.473, 1.536, 8.272], [9.429, 9.055, 9.723], [4.018, 10.325, 9.724], [7.405, 5.312, 7.684], [1.416, 8.419, 9.247], [3.285, 7.091, 7.904], [7.002, 2.208, 8.342], [9.685, 7.836, 5.488], [3.284, 1.325, 13.428], [1.757, 2.518, 15.858], [7.9, 6.366, 9.981], [6.514, 3.988, 12.145], [0.609, 1.336, 15.621], [1.478, 1.274, 11.023], [5.042, 3.53, 12.689], [8.954, 1.171, 9.74], [1.081, 2.5, 10.036], [4.376, 4.826, 8.262], [2.978, 5.629, 11.444], [8.722, 5.42, 12.316], [5.289, 3.724, 14.305], [0.818, 4.046, 9.612], [0.984, 4.418, 8.019], [3.841, 4.378, 12.1], [2.979, 2.1, 14.809], [9.368, 2.627, 7.512], [1.969, 1.682, 12.524], [7.318, 6.586, 5.357], [1.026, 5.926, 5.762], [5.529, 4.662, 5.902], [9.228, 7.893, 18.066], [3.822, 6.382, 21.922], [6.309, 1.135, 23.681], [3.822, 9.881, 21.924], [6.506, 2.876, 19.609], [6.351, 6.382, 21.724], [1.104, 6.378, 21.745], [5.231, 4.731, 19.992], [6.308, 4.633, 23.679], [3.509, 1.128, 23.742], [5.231, 1.109, 20.056], [8.749, 8.129, 23.745], [1.063, 4.628, 23.702], [6.309, 8.138, 23.674], [9.078, 2.875, 21.93], [4.646, 1.941, 12.601], [6.485, 9.86, 19.704], [3.908, 8.189, 18.064], [5.232, 8.155, 20.111], [0.002, 4.607, 20.144], [2.528, 7.998, 19.605], [6.351, 9.888, 21.72], [2.36, 6.379, 23.325], [7.69, 0.993, 19.342], [1.418, 6.325, 19.588], [9.125, 4.59, 18.62], [10.196, 1.126, 22.225], [9.209, 1.304, 18.048], [7.602, 9.88, 23.309], [10.421, 7.944, 19.863], [1.105, 9.88, 21.744], [1.844, 8.011, 15.206], [2.528, 4.507, 19.426], [2.36, 2.877, 23.324], [2.641, 9.905, 17.775], [10.193, 4.626, 22.227], [2.557, 1.232, 19.726], [7.601, 6.379, 23.312], [2.36, 9.879, 23.325], [9.078, 9.877, 21.928], [7.746, 8.306, 19.481], [10.43, 1.185, 19.99], [6.353, 2.878, 21.722], [1.326, 2.787, 19.568], [10.368, 2.976, 18.101], [8.342, 1.22, 16.286], [7.601, 2.876, 23.311], [3.509, 8.129, 23.741], [4.94, 4.631, 22.206], [4.206, 4.817, 18.186], [6.625, 6.472, 19.634], [1.106, 2.873, 21.743], [3.824, 2.88, 21.926], [5.942, 9.812, 15.849], [3.931, 1.056, 18.178], [7.777, 3.128, 17.951], [4.939, 8.133, 22.203], [4.941, 1.131, 22.205], [4.312, 6.159, 14.808], [1.065, 8.13, 23.702], [8.747, 4.626, 23.743], [4.412, 8.579, 16.094], [10.194, 8.129, 22.227], [5.235, 6.559, 18.191], [7.721, 4.607, 20.042], [9.544, 9.574, 14.401], [1.065, 1.13, 23.702], [8.751, 1.125, 23.744], [4.974, 2.903, 18.295], [9.079, 6.378, 21.933], [3.508, 4.63, 23.74], [5.283, 9.81, 18.122], [3.772, 10.298, 13.595], [0.607, 9.583, 15.831], [6.007, 10.303, 12.512], [8.238, 7.973, 14.776], [5.126, 1.11, 16.431], [1.332, 4.071, 15.674], [7.54, 8.781, 16.577], [8.94, 1.115, 14.136], [2.761, 6.337, 17.623], [0.101, 6.08, 18.037], [3.601, 8.01, 13.98], [8.026, 6.218, 18.079], [6.734, 0.812, 14.359], [8.214, 3.322, 14.1], [9.906, 7.544, 16.143], [2.449, 2.377, 17.384], [5.666, 4.606, 16.535], [6.584, 2.536, 15.937], [1.272, 9.869, 19.537], [1.251, 6.157, 16.087]]}, "structure_after_r2SCAN": {"cell_angstrom": [10.5, 10.5, 29.0], "elements": "Si Si Si O O Si O Si O O O O O Si O Si O Si O O O Si O O Si O O O O O Si Si Si O Si Si O Si O O O O Si O Si O O O O O Si Si O O O Si Si O O O Si O O Si O O O O O O O O Hf O O O Hf O O O O O O O O O O O Hf Hf O O O O Hf O Hf Hf Hf Hf Hf O O O O Hf O Hf O Hf Hf O O O O Hf O O Hf O Hf Hf Hf O O Hf Hf O Hf Hf O O O O Hf O O O O O O O O O O Lu Lu Lu O O O Ho O O Ho O O O O O O Lu Lu Lu", "tags": "10000010011110101010001000001111110011000001101000111111111011110110100012221221221222211111122111212121121212221121112221122111221221211122122111111111111111111111", "positions_angstrom": [[7.747, 4.406, 13.021], [4.351, 6.326, 8.838], [2.448, 8.462, 7.99], [2.838, 4.144, 6.15], [7.627, 9.33, 5.292], [5.653, 1.527, 7.739], [5.105, 0.834, 9.069], [7.677, 0.293, 5.986], [6.146, 0.677, 6.42], [2.506, 6.423, 12.562], [6.346, 8.61, 13.698], [3.938, 6.356, 10.38], [7.064, 5.524, 14.084], [7.079, 5.138, 6.092], [8.203, 10.308, 11.751], [1.261, 4.443, 6.399], [1.821, 4.808, 10.489], [0.442, 7.311, 6.34], [2.789, 0.499, 10.364], [1.574, 8.473, 6.606], [0.241, 3.421, 5.598], [9.214, 2.897, 5.914], [10.224, 9.677, 17.454], [8.537, 1.519, 5.255], [8.112, 7.9, 5.922], [5.745, 7.101, 8.68], [7.882, 7.853, 7.543], [10.353, 6.924, 7.791], [9.767, 4.304, 10.019], [0.255, 0.254, 11.282], [10.464, 7.79, 9.25], [9.324, 10.351, 10.592], [9.211, 5.661, 10.681], [10.353, 6.785, 10.521], [7.291, 6.694, 8.532], [4.309, 4.074, 6.828], [4.841, 9.385, 10.739], [5.584, 5.064, 14.774], [3.362, 9.729, 8.338], [4.557, 2.524, 7.14], [8.149, 4.062, 5.53], [8.451, 0.153, 7.404], [8.473, 1.536, 8.272], [9.46, 9.027, 9.643], [4.055, 10.276, 9.69], [7.405, 5.312, 7.684], [1.441, 8.405, 9.257], [3.285, 7.091, 7.904], [7.002, 2.208, 8.342], [9.685, 7.836, 5.488], [3.391, 1.243, 13.202], [1.856, 2.38, 15.536], [7.934, 6.371, 9.966], [6.648, 3.875, 11.888], [0.745, 1.186, 15.242], [1.517, 1.237, 10.941], [5.166, 3.402, 12.408], [8.999, 1.17, 9.719], [1.071, 2.405, 9.914], [4.376, 4.826, 8.262], [2.983, 5.493, 11.384], [8.82, 5.383, 12.246], [5.4, 3.587, 14.016], [0.812, 3.969, 9.568], [0.984, 4.418, 8.019], [3.961, 4.25, 11.846], [3.173, 2.016, 14.596], [9.368, 2.627, 7.512], [2.029, 1.699, 12.408], [7.318, 6.586, 5.357], [1.026, 5.926, 5.762], [5.529, 4.662, 5.902], [9.309, 7.69, 17.621], [3.913, 6.181, 21.496], [6.4, 0.935, 23.255], [3.913, 9.68, 21.497], [6.592, 2.682, 19.196], [6.442, 6.181, 21.298], [1.195, 6.177, 21.319], [5.323, 4.55, 19.588], [6.399, 4.432, 23.252], [3.6, 0.927, 23.315], [5.312, 0.891, 19.635], [8.84, 7.929, 23.318], [1.154, 4.428, 23.275], [6.4, 7.938, 23.248], [9.169, 2.674, 21.503], [4.741, 1.82, 12.315], [6.589, 9.647, 19.296], [3.983, 7.985, 17.643], [5.328, 7.963, 19.702], [0.075, 4.424, 19.714], [2.606, 7.807, 19.185], [6.442, 9.688, 21.294], [2.452, 6.178, 22.898], [7.768, 0.8, 18.954], [1.483, 6.137, 19.156], [9.214, 4.399, 18.19], [10.287, 0.926, 21.798], [9.304, 1.099, 17.696], [7.693, 9.679, 22.883], [10.498, 7.74, 19.44], [1.196, 9.679, 21.317], [2.017, 7.926, 14.925], [2.6, 4.328, 19.066], [2.451, 2.677, 22.898], [2.736, 9.738, 17.369], [10.284, 4.426, 21.801], [2.637, 1.034, 19.354], [7.692, 6.179, 22.885], [2.451, 9.678, 22.899], [9.169, 9.677, 21.501], [7.84, 8.106, 19.049], [10.512, 0.99, 19.572], [6.444, 2.677, 21.295], [1.43, 2.599, 19.139], [10.446, 2.773, 17.691], [8.441, 0.985, 15.933], [7.692, 2.675, 22.884], [3.6, 7.928, 23.314], [5.031, 4.431, 21.779], [4.266, 4.626, 17.825], [6.716, 6.282, 19.208], [1.197, 2.672, 21.316], [3.915, 2.68, 21.499], [6.088, 9.644, 15.543], [4.025, 0.858, 17.817], [7.86, 2.92, 17.546], [5.03, 7.932, 21.777], [5.032, 0.93, 21.778], [4.405, 6.027, 14.498], [1.156, 7.93, 23.275], [8.838, 4.425, 23.316], [4.55, 8.416, 15.71], [10.285, 7.928, 21.8], [5.303, 6.377, 17.796], [7.809, 4.412, 19.612], [9.658, 9.433, 14.048], [1.156, 0.93, 23.275], [8.842, 0.925, 23.317], [5.035, 2.716, 17.933], [9.17, 6.178, 21.506], [3.599, 4.43, 23.313], [5.388, 9.59, 17.722], [3.826, 10.202, 13.338], [0.738, 9.459, 15.466], [6.078, 10.204, 12.29], [8.371, 7.809, 14.354], [5.247, 0.925, 16.114], [1.395, 3.903, 15.301], [7.696, 8.578, 16.213], [9.023, 0.953, 13.833], [2.834, 6.137, 17.22], [0.186, 5.887, 17.589], [3.726, 7.902, 13.68], [8.106, 6.023, 17.654], [6.818, 0.696, 14.065], [8.31, 3.177, 13.874], [10.015, 7.343, 15.686], [2.509, 2.241, 17.077], [5.733, 4.424, 16.236], [6.688, 2.368, 15.618], [1.357, 9.668, 19.115], [1.362, 6.004, 15.619]]}, "notes_on_the_results": {"known_limit": "Where our DFT code holds a lanthanide's 4f shell in the core, it uses pslibrary's PAW files with an added f projector. That projector was set by agreement with VASP, so a repeat in VASP isn't wholly independent. "}, "run_times": ["melt and quench of 2 cells with the learned potential PET-MAD, 64 runs (164 atoms): 2,231 to 6,120 s each on 4 vCPUs (AMD EPYC, Intel Xeon).", "r²SCAN relaxation in our DFT code, 128 runs (164 atoms): 119 to 1,340 s each on 16 vCPUs (AMD EPYC, Intel Xeon).", "HSE06 single point in our DFT code, 4 runs (164 atoms): 562 to 1,025 s each on 16 vCPUs (AMD EPYC, Intel Xeon)."]}